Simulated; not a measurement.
{"step": "Ga• + HCl → Ga–Cl + H", "site": "a dangling bond on Ga, backed by three N", "place": "0.9 Å into the Al₀.₂₅Ga₀.₇₅N from interface 1, the Ga face, (0001), of Al₀.₂₅Ga₀.₇₅N under Al₂O₃", "stack": "Al₂O₃ on Al₀.₂₅Ga₀.₇₅N(0001)", "series": ["a molecule that passivates one dangling bond and frees an H atom (at H159, a dangling bond on Ga, backed by three N) in a stack of Al₂O₃ on Al₀.₂₅Ga₀.₇₅N(0001), by the molecule"], "model": "The clean cell has 285 atoms and is 11.5 × 11.5 Å in the plane. It repeats 13 Å of Al₀.₂₅Ga₀.₇₅N and 11 Å of amorphous Al₂O₃, with no vacuum. The cell is a periodic stack of 13 Å of Al₀.₂₅Ga₀.₇₅N(0001), at GaN's r²SCAN lattice in the plane, and 11 Å of amorphous Al₂O₃, of about 3.2 g/cm³. The alloy's Al atoms lie at random, while its band edges are those of an ordered crystal. The channel's two faces have 12 N–Al, 10 Ga–O, 4 Al–O, 3 N–H and 1 Ga–H bonds. The film has just enough oxygen to close every shell. The learned potentials NEP89 and PET-MAD melted the film and cooled it over about 110 ps, with restraints that kept the faces' chosen bonds, the layers and a small dipole, and hindered its crystallising. It was chosen from several such quenches for a clean gap and a weak field in the channel, in r²SCAN, as Al₂O₃ on GaN(0001), whose elements were then changed. r²SCAN made and undid 24 defects in it, to let it settle, and relaxed its atoms and its period. A real interface has many local structures, and this is only one model. The disorder of so small a cell leaves a built-in field of about 0.6 V/nm in the film, in HSE06, which shifts its levels with depth. The Al₂O₃ has partly ordered, following the crystal, with its O in five planes, so it is no true glass, though its band edges are taken as the glass's.", "method": "Plane-wave PAW DFT in our DFT code, with waves that fade out about a cutoff of 510 eV and end at 561, the one k-point (¼, ¼, ¼) and 0.01 eV of Gaussian smearing. A model of springs sketched routes for this step, with its possible partners and the sides from which they meet. PET-MAD and another learned potential followed those, and proposed 2 routes. The meta-GGA r²SCAN took a single point at each one's top, and relaxed the ends of each, with all atoms free in a fixed lattice. It ran a climbing-image nudged elastic band of five inner images on 1 of them. The screened hybrid HSE06 then relaxed that route's ends and band again. The values in the double range-separated hybrid HISS and the long-range corrected hybrid LC-ωPBE are single points on HSE06's structures. The values in r²SCAN+rVV10 and the GGA RPBE are single points on r²SCAN's structures. The periodic images of each stage's fitted dipole are removed by this study's own model of layered dielectrics. Every functional's start, top and end were solved with a search for lower electronic states. This is one step at one site of one model, and another mechanism can be lower. The energies have no vibrations, tunnelling or temperature.", "known_errors": "Against 10 measured activation energies of H₂'s reaction with dangling bonds and of the H's loss, with zero-point terms, HSE06 was 0.35 eV off on average (16% of their size). That missed our marks, but beat predicting no change between like cases. The others' mean misses were: HISS 0.36 eV (17%), r²SCAN 0.39 eV (18%). At the Si and Ge of a channel, its barriers counted from H₂ in the gas were on average 0.33 eV too low (21%), and its energies to free an H atom 0.48 eV too high (18%). Some of the measured barriers count from H₂ dissolved in the oxide, which could move that first error by 0.1 eV (6%) either way. Those are all in Si, SiGe, SiC or SiO₂, and no other material's, passivant's or step's energy was checked. In 162 cases drawn at random, a wider search from another seed found a top over 0.1 eV lower in r²SCAN for 11, by up to 1.05 eV (65% of its barrier). In 124 cases, VASP's r²SCAN barrier on the same structures differed by 0.01 eV on average (0.9%). A site alone was relaxed once from the clean stack's structure, with no search for lower forms. ", "notes": ["In r²SCAN the H that is given off ends bonded to Ga136, and not as a free atom.", "The two paths differ in whether Ga136–H287 changes, so some of the functionals' spread may come from that."], "conventions": "The reaction energy is the end's less the start's. Each is this route's own local minimum, with the reactants or the products side by side, and their lowest form can lie well under it. Atoms keep their numbers in the clean stack, but for added ones and the site's own H, which follow those, and z runs across the layers. Each near atom is given in one periodic image, so a bond may cross the cell's edge. An IAO charge is an atom's charge in our DFT code's intrinsic atomic orbitals.", "bonds_in_HSE06": {"broken": ["Cl286–H287"]}, "barrier_eV": {"HSE06": 0.05, "HISS": 0.06, "LC-ωPBE": 0.07, "r²SCAN": 0.05, "r²SCAN+rVV10": 0.05, "RPBE": 0.06}, "reverse_barrier_eV": {"HSE06": 0.52, "HISS": 0.62, "LC-ωPBE": 0.64, "r²SCAN": 0.62, "r²SCAN+rVV10": 0.61, "RPBE": 0.39}, "reaction_energy_eV": {"HSE06": -0.46, "HISS": -0.55, "LC-ωPBE": -0.57, "r²SCAN": -0.57, "r²SCAN+rVV10": -0.56, "RPBE": -0.33}, "eV over the neutral dangling bond alone and HCl in the gas": {"start": {"HSE06": 2.31, "HISS": 2.24, "LC-ωPBE": 2.21, "r²SCAN": 2.07, "r²SCAN+rVV10": 1.68, "RPBE": 3.07}, "top": {"HSE06": 2.36, "HISS": 2.3, "LC-ωPBE": 2.29, "r²SCAN": 2.12, "r²SCAN+rVV10": 1.73, "RPBE": 3.13}, "end": {"HSE06": 1.84, "HISS": 1.68, "LC-ωPBE": 1.64, "r²SCAN": 1.5, "r²SCAN+rVV10": 1.12, "RPBE": 2.74}}, "eV over the neutral passivated site alone and a free H atom": {"start": {"HSE06": 0.67, "HISS": 0.82, "LC-ωPBE": 0.85, "r²SCAN": 0.56, "r²SCAN+rVV10": 0.47, "RPBE": 0.6}, "top": {"HSE06": 0.72, "HISS": 0.89, "LC-ωPBE": 0.92, "r²SCAN": 0.6, "r²SCAN+rVV10": 0.52, "RPBE": 0.66}, "end": {"HSE06": 0.21, "HISS": 0.27, "LC-ωPBE": 0.28, "r²SCAN": -0.01, "r²SCAN+rVV10": -0.09, "RPBE": 0.27}}, "reaction_energy_between_the_separated_parts_eV": {"HSE06": 1.64, "HISS": 1.41, "LC-ωPBE": 1.36, "r²SCAN": 1.51, "r²SCAN+rVV10": 1.21, "RPBE": 2.47}, "agreement_of_the_functionals": {"spread_of_the_barrier": "0.02 eV, where HSE06's barrier is 0.05 eV", "all_give_the_reaction_energy_one_sign": true}, "paths": {"HSE06": {"distance_along_it_angstrom": [0.0, 0.72, 1.41, 1.85, 2.33, 3.16, 3.34], "uncorrected_energy_eV": [0.0, 0.05, -0.17, -0.29, -0.35, -0.46, -0.46], "lengths_angstrom": {"Ga144–Cl286": [2.63, 2.69, 2.64, 2.45, 2.29, 2.2, 2.19], "Cl286–H287": [1.28, 1.32, 1.63, 1.87, 2.02, 2.26, 2.38]}}, "r²SCAN": {"distance_along_it_angstrom": [0.0, 0.62, 1.16, 1.72, 2.29, 2.94, 3.48], "uncorrected_energy_eV": [0.0, 0.05, -0.1, -0.34, -0.44, -0.53, -0.57], "lengths_angstrom": {"Ga136–H287": [3.18, 3.14, 3.09, 3.0, 2.64, 2.18, 1.91], "Ga144–Cl286": [2.62, 2.68, 2.69, 2.51, 2.3, 2.22, 2.19], "Cl286–H287": [1.29, 1.31, 1.52, 1.86, 2.05, 2.21, 2.57]}}}, "hydrogen's_vibrations_in_r²SCAN": {"moving_atoms_with_all_others_held": ["H287"], "harmonic_modes_per_cm": {"start": [442, 645, 2793], "top": ["331i", 622, 2371], "end": [362, 467, 764]}, "zero_point_energy_to_add_eV": {"barrier": {"H": -0.055, "D": -0.039}, "reverse_barrier": {"H": 0.087, "D": 0.061}, "reaction_energy": {"H": -0.142, "D": -0.1}}}, "rates": {"about": "Estimates as (kT/h) exp(−barrier/kT), with any zero-point term above, and with no entropy or tunnelling. They are for atoms that already lie as at that end, so the supply of a reactant isn't in them. A barrier under 0.15 eV has none, nor has a path with no top between its ends, or an end that is held or that lies over a dip. The isotope ratio is from the harmonic partition functions of the modes above. An error of 0.1 eV is a factor of 18 at 125 °C, and of 6 at 400 °C.", "reverse at 125 °C": {"log10_per_second": {"HSE06": 5.2, "HISS": 4.0, "LC-ωPBE": 3.7, "r²SCAN": 4.0, "r²SCAN+rVV10": 4.1, "RPBE": 6.9}, "spread_in_decades": 3.2, "rate_over_that_with_D_for_every_moving_H": 0.7}, "reverse at 400 °C": {"log10_per_second": {"HSE06": 8.6, "HISS": 7.9, "LC-ωPBE": 7.7, "r²SCAN": 7.9, "r²SCAN+rVV10": 7.9, "RPBE": 9.6}, "spread_in_decades": 1.9, "rate_over_that_with_D_for_every_moving_H": 1.0}}, "electrons_in_HSE06": {"gap of Al₀.₂₅Ga₀.₇₅N, eV": 3.71, "start": {"iao_charges": {"Cl286": 0.13, "H287": 0.22, "Ga144": 0.54}, "hirshfeld_spins": {"Ga144": 0.38, "N130": 0.11, "Cl286": 0.09, "Al199": 0.07}, "localised orbitals over the valence edge of Al₀.₂₅Ga₀.₇₅N": [{"eV": 2.81, "spin": "up", "filling": 1.0, "largest_shares": {"Ga144": 0.37, "N130": 0.12, "Cl286": 0.09, "N135": 0.06}}]}, "top": {"iao_charges": {"Cl286": 0.07, "H287": 0.19, "Ga144": 0.57}, "hirshfeld_spins": {"Ga144": 0.33, "Cl286": 0.13, "N130": 0.1, "H287": 0.06}, "localised orbitals over the valence edge of Al₀.₂₅Ga₀.₇₅N": [{"eV": 2.62, "spin": "up", "filling": 1.0, "largest_shares": {"Ga144": 0.27, "H287": 0.17, "Cl286": 0.1, "N130": 0.1}}]}, "end": {"iao_charges": {"Cl286": -0.17, "H287": 0.04, "Ga144": 0.79}, "hirshfeld_spins": {"H287": 0.46, "O151": 0.12, "Cl286": 0.1, "Ga136": 0.07}, "localised orbitals over the valence edge of Al₀.₂₅Ga₀.₇₅N": [{"eV": 0.1, "spin": "up", "filling": 1.0, "largest_shares": {"H287": 0.28, "Cl286": 0.26, "O151": 0.11, "O162": 0.05}}, {"eV": 3.13, "spin": "down", "filling": 0.0, "largest_shares": {"H287": 0.49, "O151": 0.11, "Cl286": 0.08}}]}}, "ends_in_HSE06": {"start": [{"atom": "Cl286", "bonds_angstrom": {"H287": 1.282, "Ga144": 2.626}, "bond_angles_degrees": [79.5]}, {"atom": "H287", "bonds_angstrom": {"Cl286": 1.282}}, {"atom": "Ga144", "bonds_angstrom": {"N130": 1.988, "N135": 1.997, "N126": 2.016, "Cl286": 2.626}, "bond_angles_degrees": [82.7, 89.4, 109.4, 110.4, 111.3, 148.6]}], "end": [{"atom": "Cl286", "bonds_angstrom": {"Ga144": 2.194}}, {"atom": "H287", "bonds_angstrom": {}}, {"atom": "Ga144", "bonds_angstrom": {"N130": 1.936, "N135": 1.937, "N126": 1.944, "Cl286": 2.194}, "bond_angles_degrees": [91.4, 96.0, 110.5, 114.1, 119.8, 123.3]}]}, "near_atoms_in_HSE06_angstrom": {"start": {"H287": [0.2, -0.6, 0.29], "Cl286": [-1.07, -0.74, 0.15], "O272": [-0.06, 1.25, 1.66], "Ga144": [-0.51, 0.72, -1.96], "Al186": [1.38, 0.36, 2.32], "O176": [1.1, -1.36, 2.11], "N135": [0.81, -0.66, -2.54], "O165": [0.76, -2.71, -0.2], "Al199": [-0.03, 2.79, 0.72], "O151": [2.78, -0.82, 0.0], "Al271": [-1.75, 1.0, 2.42], "Ga136": [2.58, -0.25, -1.82], "Ga150": [0.35, -2.45, -2.01], "O163": [1.62, 2.95, -0.14], "Al275": [2.21, -2.42, 0.97], "N126": [-2.36, 0.15, -2.52], "Al204": [-0.37, -2.03, 2.85], "N130": [-0.04, 2.5, -2.72], "O162": [-3.29, -1.67, -0.3], "O171": [-3.27, 0.3, 1.84], "O232": [-1.43, -3.03, 1.78], "Al147": [-2.83, -1.63, -2.02], "Al148": [1.63, 2.88, -1.96], "N121": [2.95, 1.62, -2.51], "Ga145": [-1.43, 3.67, -2.09], "Ga120": [0.8, -0.65, -4.5], "Ga111": [-2.33, 0.13, -4.49], "Al115": [-0.08, 2.41, -4.58], "N99": [-0.55, 0.65, -5.11]}, "top, those over 0.1 Å from the start": {"H287": [0.0, 0.0, 0.0]}, "end, those over 0.1 Å from the start": {"H287": [1.39, 0.62, -0.41], "Cl286": [-0.85, -0.14, -0.11], "O272": [-0.04, 1.37, 1.84], "Ga144": [-0.58, 0.55, -2.18], "Al199": [-0.04, 2.84, 0.81], "O151": [2.89, -0.88, 0.0], "N126": [-2.42, 0.12, -2.62], "N130": [-0.06, 2.36, -2.64]}}, "other_routes_in_r²SCAN": ["Its start relaxed to the end's bonds, or most of the way."], "run_times": ["r²SCAN relaxation in our DFT code (285 atoms): 55 s on 16 vCPUs (AMD EPYC).", "r²SCAN single point with a search for lower states in our DFT code, 6 runs (284 to 286 atoms): 111 to 708 s each on 16 vCPUs (AMD EPYC, Intel Xeon).", "sketches of the reaction's routes from a model of springs: 4 s on 2 vCPUs (AMD EPYC).", "searches for saddles and their ends with a learned potential, and not DFT (286 atoms): 12 s on one shared H100.", "r²SCAN single point in our DFT code, 2 runs (286 atoms): 113 to 135 s each on 16 vCPUs (Intel Xeon, Intel Xeon 6975P-C).", "r²SCAN relaxation of a reaction's end in our DFT code, 7 runs (284 to 286 atoms): 92 to 712 s each on 16 vCPUs (AMD EPYC, Intel Xeon, Intel Xeon 6975P-C).", "search of the reaction's routes with the learned potential PET-MAD (286 atoms): 978 s on 16 vCPUs (AMD EPYC).", "r²SCAN elastic band in our DFT code (286 atoms): 2,461 s on 32 vCPUs (AMD EPYC 9755).", "HSE06 relaxation in our DFT code (285 atoms): 322 s on 16 vCPUs (AMD EPYC).", "HSE06 single point with a search for lower states in our DFT code, 2 runs (284 to 285 atoms): 33 to 36 s each on one H200.", "HSE06 relaxation of a reaction's end in our DFT code (286 atoms): 610 s on 32 vCPUs (AMD EPYC 9755).", "HSE06 relaxation of a reaction's end in our DFT code, 2 runs (285 to 286 atoms): 18 to 31 s each on one H100.", "HSE06 elastic band in our DFT code (286 atoms): 238 s on one H100.", "HSE06 single point with a search for lower states in our DFT code, 4 runs (285 to 286 atoms): 37 to 51 s each on one H100.", "HSE06 relaxation of a reaction's end in our DFT code (284 atoms): 20 s on one H200.", "HISS single point with a search for lower states in our DFT code, 4 runs (285 to 286 atoms): 52 to 66 s each on one H100.", "HISS single point with a search for lower states in our DFT code, 2 runs (284 to 285 atoms): 48 to 59 s each on one H200.", "RPBE single point with a search for lower states in our DFT code, 6 runs (284 to 286 atoms): 120 to 697 s each on 16 vCPUs (AMD EPYC, AMD EPYC 9755, Intel Xeon).", "r²SCAN+rVV10 single point with a search for lower states in our DFT code, 6 runs (284 to 286 atoms): 195 to 433 s each on 16 vCPUs (AMD EPYC, Intel Xeon).", "LC-ωPBE single point with a search for lower states in our DFT code, 4 runs (285 to 286 atoms): 71 to 112 s each on one H100.", "LC-ωPBE single point with a search for lower states in our DFT code, 2 runs (284 to 285 atoms): 64 to 73 s each on one H200.", "r²SCAN displacements of hydrogen in our DFT code, 3 runs (286 atoms): 387 to 488 s each on 16 vCPUs (AMD EPYC, Intel Xeon)."]}